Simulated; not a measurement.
{"formula": "Ba4AuSb2", "space_group": "R-3m", "property": "Bader charges", "method": {"name": "r²SCAN+rVV10, with Bader's analysis of the density", "program": "our DFT code", "known_error": "In our tests on over 100 crystals, our DFT code's and VASP's mean charges of an element differed by 0.01 e in the median, and by about 0.3 e at most, in perchlorates, where our DFT code's match a calculation with all the electrons."}, "notes": ["Sites are numbered by element in the order of the structure's list, and are given only where an element's atoms differ by 0.05 e or more.", "A Bader charge is not an oxidation state: in a salt it's usually smaller, and in an alloy it also counts how the atoms share the space.", "Our own script averages the atoms' charges, and gives any maximum of the density on a bond between two like atoms of a non-metal or metalloid to those atoms.", "Electrons between the atoms, as in an electride, count as an atom's unless the density has a maximum there.", "The values leave out spin–orbit coupling."], "values": {"mean_charges_e": {"Ba": 1.22, "Au": -1.09, "Sb": -1.89}, "charges_of_unlike_sites_e": {"Ba1": 1.19, "Ba2": 1.24}, "mean_basin_volumes_Å3": {"Ba": 31.5, "Au": 36.6, "Sb": 57.1}}, "structure": {"cell": {"a": 5.803, "c": 28.489}, "sites": [["Ba", "6c", 0, 0, 0.1214], ["Ba", "6c", 0, 0, 0.3712], ["Au", "3a", 0, 0, 0], ["Sb", "6c", 0, 0, 0.2464]], "relaxed_in": "r²SCAN+rVV10", "starting_structure": "a calculated one from the Alexandria database"}, "ground_state": {"method": "r²SCAN+rVV10", "program": "our DFT code", "energy_above_hull_meV_per_atom": 50, "magnetic_order": "none"}, "run_times": {"this_property": ["Our DFT code, r²SCAN+rVV10 single point with Bader charges (7 atoms, 392 k-points): 39 s on 4 vCPUs (AMD EPYC)."]}}